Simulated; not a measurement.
{"film": "RuAl", "face": "RuAl(100)", "precursor": "RuF5", "co_reactants": ["AlCl3", "H2"], "about": "A calculated cycle of thermal atomic layer deposition (ALD), in growth on one face of the film itself, so it says nothing of nucleation on another material. Its values are calculated, and use a measurement only where they say so. The precursor and the process may never have been tried, and volatility wasn't calculated. * marks an adsorbed species, (g) a gas and (s) a solid. Formulas show which atoms are joined, and no multiple bonds.", "caveat": "In rev-vdW-DF2's tests of this slab with Cl, CO and an adatom, a finer k-mesh than the energies' moved an energy of adsorption by up to 0.02 eV (0.9%), a wider cell (where the site was the same) by 0.02 eV (0.9%), and more held layers by 0.02 eV (1.2%), where the percentages are of those energies' mean size.", "series": ["Thermal ALD on RuAl(100) with AlCl3 and then H2, in which the metal's precursor changes", "Thermal ALD on RuAl(100) from RuF5, in which the co-reactant changes", "Thermal ALD from RuF5 and AlCl3 and then H2, in which the film or its face changes"], "conditions": "RuF5 at 10 Pa for 2 s, then AlCl3 at 100 Pa for 10 s, then H2 at 100 Pa for 10 s, each followed by 5 s in vacuum. Single RuF5 units are in equilibrium with larger molecules, which are taken to land as such units with no barrier. Single AlCl3 units are in equilibrium with larger molecules, which are taken to land as such units with no barrier.", "method": {"slab": "The slab was cut from the crystal at rev-vdW-DF2's lattice (a = 2.993 Å), and is 8.8 Å thick, with its lowest 57% of atoms held and Al outermost. In rev-vdW-DF2 it had the lowest surface energy of 8 endings of 5 low-index faces that aren't polar, each in its smallest cell, at chemical potentials midway between those of the film's equilibria with its two neighbouring solids.", "dft": "Plane-wave PAW DFT in our DFT code. Each adsorbed fragment and each step was calculated alone on a slab about 11 to 14 Å wide. Learned potentials proposed poses and paths, and rev-vdW-DF2 gave the structures and the adsorbates' harmonic vibrations. r²SCAN+rVV10, optB88-vdW and RPBE are single points on those. optB88-vdW is close kin to rev-vdW-DF2, so their agreement shows little. RPBE has no dispersion, and can leave a molecule unbound on those structures, which acts as a false barrier to its landing, so its kinetics means little for bulky precursors.", "network": "The steps were listed by rule: the loss of each ligand, the scissions of small fragments, chosen transfers of H and of ligands, and the ways to volatile products. A step outside that list may be faster. A metal complex or silane that any of our cycles doses is taken only in the pose in which it lands, even where a step makes it on the face. Some have a form that is lower by 0.2 to about 2 eV, so such a step can be far too slow. The co-reactant by itself runs on all this cycle's steps, which depend on the precursor's ligands, so its own deposit, and whether growth counts as self-limited, can differ greatly between cycles on one face.", "rates": "Harmonic transition-state theory, on the adsorbates' own modes less a saddle's lowest, with those under 50 cm⁻¹ raised to that, and ideal gases with their full entropy. There's no tunnelling, and equivalent paths count once. Diffusion and a molecule's landing in its adsorbed state are assumed to have no barrier. An atom joins or leaves a solid, with no barrier, as a bare adatom. On a flat face a lone one usually lies well above the solid, so the last ligand may leave more easily at a real step or island. A metal atom can also do so with one of the face's O, as at a kink, and in a further run with one halogen. Either can give etching, which may or may not be real. Where DFT's layers of a compound film's own elements, or of Al or Zn, gather into islands, atoms also pass straight between those and the solids, which can speed etching as well as growth, though a step's values are a lone adatom's. Other atoms first have to leave theirs.", "simulation": "Our own mean-field rate equations, with 15 sites a nm² and nothing fitted to measurements, ran from the clean face for up to 100 cycles. Residues can go on building up for thousands, so even a growth that isn't marked as still changing may later fall, or stop. By-products never return, one with a metal, Si or B but no C or H leaves no faster than its vapour pressure in that functional allows (where it isn't also a reactant, and the calculated solids and 100 Pa of O2 can make it up; RPBE's is often many powers of ten above the others', and can give false etching), and the face keeps its structure. In a cycle, residues stay on top and block the face, and a solid that their chemical potentials favour is only noted. The precursor was also run by itself, on the steps that all its cycles on this face share, and once more with its metal's carbides, nitrides, oxides and phosphides free to grow and one atomic layer of the film within reach. Any carbon of its own can also become graphite, with no barrier, in a third such run, and in no other. In those three its own O, and its N except on a nitride, are crowded as its other fragments are. No other solid has a surface of its own, so the model can miss the growth of an oxide that ends a real window. The cycles ended sooner only where they repeated exactly, or were very slow to integrate. Any others are marked as still changing if their deposit varied by over 5% plus 0.005 atoms a nm² in the last 30, unless they swing. A swing's mean can depend on the time steps. The metal and each calculated compound of the film's two elements can grow, with no barrier to nucleation or to mixing, though a bare metal atom reaches a compound only through its pure solid, and one atomic layer of the earlier film can react in each cycle, or in the whole of a reactant's run by itself. Many windows rest on that depth. Bare foreign adatoms that are under 1e-20 a site name no solid, unless the face also holds islands of them, or bare carbon chains. A gas whose solids weren't calculated is assumed to have another halide's vapour pressure: RuCl3 takes RuI3's, RuF3 takes RhF3's and RuF4 takes RhF4's. In rev-vdW-DF2 at 300 °C, 37 pairs of one metal's like chlorides, bromides and iodides, of which at least one was under 100 Pa, differed by a mean 0.8 powers of ten (6% of the free energy of vaporisation), and Mo's and Rh's fluorides by up to 4.", "crowding": "A fragment's binding weakens as in DFT's layers of it, or of one with the same two or more atoms other than H, and steeply beyond the densest, which a small cell can make too sharp for a large ligand. Any other, and NH3, is raised by the layer's spreading pressure times its van der Waals footprint, and if it's volatile by at most its binding. Any attraction in DFT's layers is left out, unless single atoms gather into islands. A gas with a calculated vapour pressure counts as volatile above 1e-4 Pa, a sharp switch that can itself start or stop the growth. Only this cycle's own layers lend their curves, so another cycle on this face may crowd the same fragment differently. A molecule that may lie on top of the layer takes almost no room, so one that evaporates slowly can pile up past a layer. A metal complex's saddle is raised as its reactants are, and any other by the mean of its two sides. There are no hydrogen bonds between unlike species, so NH3 and H2O are hindered too much. In 5678 of our rev-vdW-DF2 calculations of a fragment or a saddle in a layer of another, made after this rule was chosen, the mean rise was 0.52 eV, and 0.80 eV by this rule, whose mean error was 0.50 eV (77% of the rises' mean size). 40% of those layers were of O, CO, Cl or F, and 75% on pure metals. A full layer can jam, since a step's products need their whole size in it, which can give a false lack of growth. Growth can be very sensitive to those sizes: making one residue 7% smaller cut one cycle's a hundredfold, and giving fragments that differ only in H their own sizes, in place of one, moved some onsets by over 200 K, in several functionals alike. The model also assumes that H crowds only H, that bare metal atoms crowd only each other, that a co-reactant's own O, N, halogen, Si, B, Al or Zn species crowd only each other (but for O beside a halide or oxide precursor), and that all the rest crowd each other. In DFT's layers those groups do crowd each other. The assumption stands in for a real layer's defects and for reactions on top of it, so the groups' amounts can add up to more than a real face holds. One further run has a single group."}, "checks_against_measurements": ["This model missed our pass mark against published processes (70% of each outcome right, and temperatures within 50 K, better than guessing their median and 75% in order). So did an earlier version, whose cases guided its changes. It ran at its own doses, on flat faces, and is fitted to no case, but wasn't built blind to any. Growth counted, self-limited or not, at any temperature that the paper tried, unless one foreign solid stayed favoured. The figures are rev-vdW-DF2's. Its new cases are too few for a pass. Of 6 processes that grew the metal, it grew it in 3, but all of those are just old cases with one more dose. In 6 that grew an oxide or a nitride, it grew no metal, but nothing else either. For 7 precursors, its temperatures of decomposition were a mean 219 K from the published ones (42% of the absolute temperature; +162 K with its sign), or 120 K (23%; +40 K) if their carbon can become graphite, against 85 K for guessing their median. Many of the published ones are only upper bounds, and one is disputed. On the old cases, which are no test of the changes, it grew the metal in 19 of the 24 that did (RPBE in 4, and rev-vdW-DF2 in 2 if every adsorbate crowds every other), and wrongly in 3 of the 11 that didn't. It was off by 78 K (16%; +58 K) in 18 lowest reported temperatures of growth, against 47 K for guessing, and by 267 K (50%; +255 K) in 8 of decomposition, or 126 K (24%; +37 K) with graphite, against 86 K. Temperatures outside 50 to 650 °C count as those ends, and without graphite 9 of the 15 precursors didn't decompose below 650 °C. Most of the processes that grew the metal burn the ligands of Ru, Rh or Ir, and none confirms the model's growth from a chloride, or of a silicide or an aluminide.", "Against the tabulated enthalpies of 26 whole reactions of 12 precursors (halides, carbonyls and RuO₄), for each molecule of precursor, the mean absolute error was 1.57 eV (47% of the mean size) in rev-vdW-DF2, 1.59 (47%) in r²SCAN+rVV10, 1.94 (57%) in optB88-vdW and 1.76 (52%) in RPBE. Every one was too far uphill in every method, so the methods' spread doesn't show this error. VASP repeated three of them in all but RPBE, and was a further 0.05 to 0.36 eV uphill (2% to 13% of the error). In rev-vdW-DF2, 93 differences between them of over 0.3 eV (5.1 on average) were 15% off, and 95% had the right sign. So rev-vdW-DF2 missed our pass mark (0.5 eV and 15%). For 3 that burn two precursors' ligands, the mean absolute error was 5.53 eV (8.9% of the mean size) in rev-vdW-DF2, 4.46 (7.1%) in r²SCAN+rVV10, 5.67 (9.1%) in optB88-vdW and 4.88 (7.8%) in RPBE. So rev-vdW-DF2 missed our pass mark (the same).", "Against 15 barriers of small molecules on Ru, Rh, Ir and NiAl, derived from measurements (three are those of functionals that match molecular beams, one of them RPBE), the mean absolute error was 0.41 eV (46% of the mean size) in rev-vdW-DF2, 0.50 (55%) in r²SCAN+rVV10, 0.35 (39%) in optB88-vdW and 0.16 (18%) in RPBE. On average rev-vdW-DF2 put the 7 from the gas 0.56 eV (77%) too low, the 5 splittings on the surface 0.29 eV (31%) too low and the 3 recombinations 0.28 eV (22%) too high. In rev-vdW-DF2, 29 differences between them of over 0.2 eV (0.87 on average) were 58% off, and 86% had the right sign. So rev-vdW-DF2 missed our pass mark (0.2 eV and 25%, with differences under 50% off and 85% right in sign). RPBE met it. Trends between faces are barely tested. No measured case had a halogen, a precursor or a large ligand, or was on Mo or a silicide.", "Against 9 binding energies of H, O and small molecules on Ru, Rh and Ir, derived from measurements, the mean absolute error was 0.33 eV (29% of the mean size) in rev-vdW-DF2, 0.49 (43%) in r²SCAN+rVV10, 0.33 (29%) in optB88-vdW and 0.29 (25%) in RPBE. In rev-vdW-DF2, all of them were too strong. RPBE's error is mostly that of NH₃ and two alkanes, which it binds too weakly or not at all. In rev-vdW-DF2, 7 differences between them of over 0.2 eV (0.61 on average) were 25% off, and 100% had the right sign. So rev-vdW-DF2 missed our pass mark (0.2 eV and 25%, with differences under 50% off and 85% right in sign). Trends between faces are barely tested. No measured case had a halogen, a precursor or a large ligand, or was on Mo or a compound."], "this_network": {"fragments": 37, "steps": {"with a saddle": 42, "with no saddle on their lowest proposed path": 3, "with an estimated top": 2, "dropped, since a fragment of theirs falls apart by itself": 4}, "layers": 7}, "how_steps_are_given": "All are for the bare face, and count from reactants that lie apart, so crowding changes them. A rate is the constant times each reactant's coverage, and a landing's is for one site at its dose's pressure. The lists of fastest steps rank only scissions, chosen transfers and desorption, and not additions or most other reverse steps, which may be faster.", "cycle": {"simulation": "rev-vdW-DF2's at 400 °C", "outcome": "self-limited growth, off the film's composition", "its last cycle's balance for each Ru atom, to two figures, without traces but with side reactions, which an endless supply of gas can make huge": "0.21 [RuF5]2(g) + 20 RuF5(g) + 15 AlCl3(g) + 4.7 H2(g) → Ru(s) + 19 RuF4(g) + 15 AlCl2F(g) + 7.5 Cl2(g) + 0.084 HCl(g) + 9.2 HF(g)", "doubt": "On a real face they may stay, or react in another way.", "route": "One closed route along that cycle's net flows, for one unit of Ru. Others run beside it, so its net reaction needn't be the balance. On balance this route takes up no AlCl3.", "net": {"reaction": "RuF5(g) + 5/2 H2(g) → Ru(s) + 5 HF(g)", "electronic energy, and free energy at 200, 300 and 400 °C with each gas at 1 bar, in eV": {"rev-vdW-DF2": [-4.4, -5.07, -5.28, -5.48], "r²SCAN+rVV10": [-4.05, -4.72, -4.93, -5.13], "optB88-vdW": [-4.01, -4.68, -4.89, -5.09], "RPBE": [-4.16, -4.83, -5.04, -5.24]}, "by_other_methods": {"about": "Enthalpy at 298 K, partly from measurement. The gases and the solid's free atoms are in each method, in Gaussians, with rev-vdW-DF2's vibrations. It has no spin–orbit coupling, whose lowering of a heavy atom would put deposition further downhill. No rate or simulation uses it. Against the tabulated enthalpies of 12 reductions of gaseous halides and oxides by H₂, the mean absolute error was 0.46 eV (20% of the mean size) in ωB97M-V, 0.55 (23%) in ωB97M(2) and 0.35 (15%) in CCSD(T). So ωB97M-V missed our pass mark (0.5 eV and 15%). On the 26 reactions by which the slabs' methods were checked, the mean absolute error was 0.72 eV (21% of the mean size) in ωB97M-V, 0.85 (25%) in ωB97M(2) and 0.32 (9.4%) in CCSD(T). On the 3 that burn ligands, the mean absolute error was 1.68 eV (2.7% of the mean size) in ωB97M-V, 1.68 (2.7%) in ωB97M(2) and 0.32 (2.1%) in CCSD(T) (on the 1 that gave a value). No scored case had Rh or Ir.", "enthalpy_at_25_°C_eV": {"CCSD(T)": -6.14, "ωB97M-V": -5.84, "ωB97M(2)": -5.56}}}, "doses": [{"dose": "RuF5", "sum": "RuF5(g) → Ru(s) + 5 F*", "steps": [{"step": "RuF5(g) → RuF5*", "rev-vdW-DF2": [-8.92, 0.0, 1.9, 3.3, 3.7], "r²SCAN+rVV10": [-9.21, 0.0, 0.1, 2.0, 3.2], "optB88-vdW": [-9.2, 0.0, 1.5, 3.7], "RPBE": [-7.77, 0.0, 3.8, 3.7, 3.7]}, {"step": "RuF5* → RuF4* + F*, with no saddle by assumption", "note": "Many starts of RuF5* fell apart as they relaxed on the learned potential PET-MAD, so the simulation lets it split and rejoin with no saddle, beside any path that has one. DFT didn't test that.", "reaction_energy_eV": {"rev-vdW-DF2": -1.83, "r²SCAN+rVV10": -1.8, "optB88-vdW": -1.89, "RPBE": -1.83}}, {"step": "RuF4* → RuF3* + F*", "note": "In DFT further bonds parted beyond its top.", "rev-vdW-DF2": [0.14, 0.64, 6.9, 8.1, 8.9], "r²SCAN+rVV10": [0.58, 0.75, 5.8, 7.2, 8.1], "optB88-vdW": [0.16, 0.61, 7.3, 8.4, 9.2], "RPBE": [-0.15, 0.47, 8.8, 9.6, 10.2], "bonds_at_the_saddle": "Ru–F 2.86 Å", "log10_prefactor": 13.8}, {"step": "RuF3* → RuF2* + F*", "note": "Its lowest proposed path had no saddle. Any further barrier is the height of a pose on that path over the lowest one.", "rev-vdW-DF2": [-1.26, 0.0, 13.0, 13.1, 13.1], "r²SCAN+rVV10": [-1.24, 0.0, 13.0, 13.1, 13.1], "optB88-vdW": [-1.32, 0.0, 13.0, 13.1, 13.1], "RPBE": [-1.26, 0.0, 13.0, 13.1, 13.1], "log10_prefactor": 13.1}, {"step": "RuF2* → RuF* + F*", "rev-vdW-DF2": [-0.41, 0.2, 11.2, 11.6, 11.8], "r²SCAN+rVV10": [-0.04, 0.26, 10.6, 11.1, 11.4], "optB88-vdW": [-0.4, 0.17, 11.6, 11.9, 12.1], "RPBE": [-0.69, 0.09, 12.4, 12.6, 12.7], "bonds_at_the_saddle": "Ru–F 3.27 Å", "log10_prefactor": 13.3}, {"step": "RuF* → Ru* + F*", "rev-vdW-DF2": [-0.77, 0.0, 12.4, 12.4, 12.4], "r²SCAN+rVV10": [-0.74, 0.05, 11.9, 11.9, 12.0], "optB88-vdW": [-0.84, 0.0, 13.0, 12.9, 12.8], "RPBE": [-0.73, 0.09, 11.4, 11.5, 11.7], "bonds_at_the_saddle": "Ru–F 3.14 Å", "log10_prefactor": 12.4}, {"step": "Ru* → Ru(s)", "reaction_energy_eV": {"rev-vdW-DF2": -1.54, "r²SCAN+rVV10": -1.83, "optB88-vdW": -1.37, "RPBE": -1.11}}]}, {"dose": "H2", "sum": "5/2 H2(g) + 5 F* → 5 HF(g)", "steps": [{"step": "H2(g) → H2*", "times": "5/2", "rev-vdW-DF2": [-0.05, 0.0, 5.8, 5.7, 5.7], "r²SCAN+rVV10": [-0.04, 0.0, 5.8, 5.7, 5.7], "optB88-vdW": [-0.06, 0.0, 5.8, 5.7, 5.7], "RPBE": [0.01, 0.01, 5.8, 5.7, 5.7]}, {"step": "H2* → 2 H*", "times": "5/2", "rev-vdW-DF2": [-0.34, 0.86, 1.5, 2.9, 3.9], "r²SCAN+rVV10": [-0.15, 0.84, 1.6, 3.0, 4.0], "optB88-vdW": [-0.44, 0.91, 0.9, 2.4, 3.4], "RPBE": [-0.33, 0.98, 0.2, 1.8, 3.0], "bonds_at_the_saddle": "H–H 1.11 Å", "log10_prefactor": 10.4}, {"step": "F* + H* → HF*, with no saddle by assumption", "times": "5", "note": "Many starts of HF* fell apart as they relaxed on the learned potential PET-MAD, so the simulation lets it split and rejoin with no saddle, beside any path that has one. DFT didn't test that.", "reaction_energy_eV": {"rev-vdW-DF2": 1.91, "r²SCAN+rVV10": 1.8, "optB88-vdW": 2.09, "RPBE": 1.88}}, {"step": "HF* → HF(g)", "times": "5", "rev-vdW-DF2": [0.32, 0.32, 10.9, 11.4, 11.8], "r²SCAN+rVV10": [0.34, 0.34, 10.7, 11.2, 11.6], "optB88-vdW": [0.32, 0.32, 10.9, 11.4, 11.7], "RPBE": [0.16, 0.16, 12.6, 12.8, 12.9], "log10_prefactor": 14.2}]}]}, "competing_reactions": {"fastest_steps_of_each_reactant_and_ligand": {"RuF5*": [{"step": "RuF5* → RuF4* + F*, with no saddle by assumption", "values": "as above"}, {"step": "RuF5* + Al* → RuF4* + AlF*", "note": "Its top is the highest of several saddles.", "rev-vdW-DF2": [-1.86, 0.32, 9.3, 9.9, 10.3], "r²SCAN+rVV10": [-1.92, 0.42, 8.2, 9.0, 9.5], "optB88-vdW": [-1.91, 0.28, 9.7, 10.2, 10.6], "RPBE": [-1.69, 0.49, 7.5, 8.4, 9.0], "bonds_at_the_saddle": "Ru–F 1.92 Å, F–Al 4.93 Å", "log10_prefactor": 12.7}, {"step": "RuF5* → RuF4* + F*", "rev-vdW-DF2": [-1.83, 0.65, 6.9, 8.1, 8.9], "r²SCAN+rVV10": [-1.8, 0.72, 6.1, 7.4, 8.3], "optB88-vdW": [-1.89, 0.62, 7.1, 8.3, 9.1], "RPBE": [-1.83, 0.56, 7.8, 8.8, 9.6], "bonds_at_the_saddle": "Ru–F 2.79 Å", "log10_prefactor": 13.8}, {"step": "RuF5* → RuF5(g)", "rev-vdW-DF2": [8.92, 8.92, -75.6, -59.2, -47.7], "r²SCAN+rVV10": [9.21, 9.21, -78.7, -61.8, -49.9], "optB88-vdW": [9.2, 9.2, -78.6, -61.7, -49.8], "RPBE": [7.77, 7.77, -63.4, -49.1, -39.1], "log10_prefactor": 19.2}], "AlCl3*": [{"step": "AlCl3* → AlCl2* + Cl*", "note": "Its lowest proposed path had no saddle. Any further barrier is the height of a pose on that path over the lowest one.", "rev-vdW-DF2": [0.51, 0.57, 7.9, 9.0, 9.8], "r²SCAN+rVV10": [0.65, 0.69, 6.6, 8.0, 8.9], "optB88-vdW": [0.47, 0.54, 8.1, 9.2, 10.0], "RPBE": [0.34, 0.51, 8.5, 9.5, 10.2], "log10_prefactor": 14.0}, {"step": "RuF5* + AlCl3* → AlCl3F* + RuF4*", "rev-vdW-DF2": [-2.2, 0.63, 6.7, 7.8, 8.7], "r²SCAN+rVV10": [-2.33, 0.65, 6.5, 7.7, 8.5], "optB88-vdW": [-2.23, 0.61, 6.9, 8.0, 8.8], "RPBE": [-1.99, 0.68, 6.2, 7.4, 8.3], "bonds_at_the_saddle": "Ru–F 2.77 Å, F–Al 4.08 Å", "log10_prefactor": 13.4}, {"step": "AlCl3* → AlCl3(g)", "rev-vdW-DF2": [2.54, 2.54, -9.3, -4.8, -1.6], "r²SCAN+rVV10": [2.66, 2.66, -10.5, -5.8, -2.5], "optB88-vdW": [2.57, 2.57, -9.6, -5.0, -1.9], "RPBE": [1.67, 1.67, 0.0, 2.9, 4.9], "log10_prefactor": 17.6}], "H2*": [{"step": "H2* → H2(g)", "rev-vdW-DF2": [0.05, 0.05, 11.7, 11.7, 11.6], "r²SCAN+rVV10": [0.04, 0.04, 11.8, 11.7, 11.6], "optB88-vdW": [0.06, 0.06, 11.6, 11.6, 11.5], "RPBE": [-0.01, 0.0, 12.3, 12.1, 12.0], "log10_prefactor": 12.1}, {"step": "H2* → 2 H*", "values": "as above"}, {"step": "H2* + F* → HF* + H*", "rev-vdW-DF2": [1.57, 1.57, -6.1, -1.2], "r²SCAN+rVV10": [1.65, 1.65, -6.9, -3.8, -1.6], "optB88-vdW": [1.66, 1.66, -7.0, -3.8, -1.9], "RPBE": [1.55, 1.55, -6.4, -3.7, -1.8], "bonds_at_the_saddle": "H–H 1.26 Å, H–F 1.06 Å", "log10_prefactor": 10.7}]}, "the_precursor_alone": {"gases_given_off_less_taken_up_per_nm2": {"RuF5(g)": -11, "RuF4(g)": 8.4, "[RuF5]2(g)": -0.094, "AlF3(g)": 0.075}, "left_on_each_nm2": {"F*": 14}, "doubt": "On a real face they may stay, or react in another way.", "one_of_its_routes": "RuF5(g) → RuF4(g) + F*", "steps": [{"step": "RuF5(g) → RuF5*", "values": "as above"}, {"step": "RuF5* → RuF4* + F*, with no saddle by assumption", "values": "as above"}, {"step": "RuF4* → RuF4(g)", "rev-vdW-DF2": [8.38, 8.38, -69.5, -54.1, -43.3], "r²SCAN+rVV10": [8.49, 8.49, -70.6, -55.0, -44.1], "optB88-vdW": [8.62, 8.62, -72.0, -56.2, -45.1], "RPBE": [7.14, 7.14, -56.2, -43.1, -34.0], "log10_prefactor": 19.6}]}, "by_thermodynamics": {"RuF5": {"reaction": "10/3 RuAl(s) + [RuF5]2(g) → 10/3 AlF3(s) + 16/3 Ru(s)", "electronic energy, and free energy at 200, 300 and 400 °C with each gas at 1 bar, in eV": {"rev-vdW-DF2": [-24.64, -23.06, -22.75, -22.44], "r²SCAN+rVV10": [-25.3, -23.71, -23.4, -23.09], "optB88-vdW": [-25.5, -23.91, -23.61, -23.3], "RPBE": [-20.86, -19.27, -18.97, -18.65]}}, "AlCl3": {"reaction": "AlCl3(g) → 1/2 [AlCl3]2(g)", "electronic energy, and free energy at 200, 300 and 400 °C with each gas at 1 bar, in eV": {"rev-vdW-DF2": [-0.63, -0.22, -0.14, -0.06], "r²SCAN+rVV10": [-0.72, -0.3, -0.23, -0.15], "optB88-vdW": [-0.65, -0.24, -0.16, -0.08], "RPBE": [-0.46, -0.05, 0.03, 0.11]}}, "H2": "none"}}, "simulated_growth": {"about": "Simulated every 25 °C. Growth is the metal's atoms a nm² in the last cycle, and counts from 0.15. That deposit may then still be changing, by tenfold or more. What one reactant deposits otherwise is named at about that share, and etching is a net loss of the metal. Such rates assume an endless supply of gas. Self-limited growth needn't be saturated, since the cycle may clear the residues that stop a reactant by itself. A window is where growth is self-limited, the metal's share of the deposit is within 9 at.% of the film's, the precursor doesn't go on depositing with its residues, and no foreign solid is named. One is named only if it's favoured at the end of every dose (in unlimited growth, of the precursor's), among the elements and the incomplete set of compounds, nearly all binary, that were calculated. The face also has to hold over one atom a nm² of each of its foreign elements, even if only in whole ligands, so a solid may be favoured within a window too. Of several, the one that gains most for each of its atoms is named, though another may be more stable. All four functionals put every checked deposition from a halide, a carbonyl or RuO4 too far uphill, by about half of its enthalpy's mean size, so a lack of growth, or etching, may be false even where they agree.", "doubt": "AlF or AlF3 or RuF4 (which is assumed to be as volatile as RhF4) leaves as fast as its vapour pressure in the model allows at 375 °C in rev-vdW-DF2; 150 to 175 and 475 to 525 °C in r²SCAN+rVV10; 150 to 175 and 425 °C in optB88-vdW. That rate is an upper bound, and the pressure can be several powers of ten off, so any etching, onset or end of growth there is unsure. Near or below the simulated amounts of F*, DFT's layers rebuild the face or react, so their saturation is unsure, and a real face may go on reacting.", "rev-vdW-DF2": {"outcomes": {"50 °C": "no growth of RuAl", "75 to 325 °C": "no growth of RuAl, with solid AlF3 favoured", "350 to 375 °C": "no growth of RuAl", "400 to 650 °C": "self-limited growth, off the film's composition"}, "°C": [100, 150, 250, 350], "Ru in a cycle": [0, 0, 0, 0, 0, 0, 0.29], "Al in a cycle": [0, 0, 0, 0, -0.043, 0, 0], "Ru from the precursor alone": [0, 0, 0, 0, 0, 0, 0], "where_the_film_loses_almost_only_Al,_which_can't_last": "275 to 300 °C", "at_375_°C_where_the_cycles_give_no_growth": {"left_on_each_nm2": {"F*": 16, "Cl*": 8.7}, "most_limiting_step": "H2* → 2 H*, in the dose and purge of H2. Its barrier on the bare face is 0.86 eV. Made ten times faster both ways, it raises the growth a few cycles later from 0.025 to 1.6, the most of 14 tried that pile up no residue."}}, "r²SCAN+rVV10": {"outcomes": {"50 to 425 °C": "no growth of RuAl, with solid AlF3 favoured", "450 °C": "self-limited growth, off the film's composition, with solid AlF3 favoured", "475 to 650 °C": "self-limited growth, off the film's composition"}, "°C": [100, 150, 250, 350], "Ru in a cycle": [0, 0, 0, 0, 0, 0, 0], "Al in a cycle": [0, 0, 0, 0, 0, 0, -0.014], "Ru from the precursor alone": [0, 0, 0, 0, 0, 0, 0], "where_the_film_loses_almost_only_Al,_which_can't_last": "400 to 425 °C", "at_400_°C_where_the_cycles_give_no_growth": {"left_on_each_nm2": {"F*": 17, "Cl*": 8.5}, "most_limiting_step": "H2* → 2 H*, in the dose and purge of H2. Its barrier on the bare face is 0.84 eV. Made ten times faster both ways, it raises the growth a few cycles later from -4.9e-06 to 0.89, the most of 51 tried that pile up no residue."}}, "optB88-vdW": {"outcomes": {"50 to 350 °C": "no growth of RuAl, with solid AlF3 favoured", "375 to 400 °C": "no growth of RuAl", "425 to 650 °C": "self-limited growth, off the film's composition"}, "°C": [100, 150, 250, 350], "Ru in a cycle": [0, 0, 0, 0, 0, 0, 0], "Al in a cycle": [0, 0, 0, 0, -0.081, 0, 0], "Ru from the precursor alone": [0, 0, 0, 0, 0, 0, 0], "still_changing_in_the_last_cycle": "300 °C", "where_the_film_loses_almost_only_Al,_which_can't_last": "275 °C", "at_400_°C_where_the_cycles_give_no_growth": {"left_on_each_nm2": {"F*": 17, "Cl*": 8.7}, "most_limiting_step": "H2* → 2 H*, in the dose and purge of H2. Its barrier on the bare face is 0.91 eV. Made ten times faster both ways, it raises the growth a few cycles later from 0.0021 to 1.4, the most of 15 tried that pile up no residue."}}, "RPBE": {"outcomes": {"50 to 350 °C": "no growth of RuAl, with solid AlF3 favoured", "375 °C": "no growth of RuAl", "400 °C": "etching", "425 to 475 °C": "no growth of RuAl", "500 to 650 °C": "self-limited growth, off the film's composition"}, "°C": [100, 150, 250, 350], "Ru in a cycle": [0, 0, 0, 0, -0.027, -0.081, -0.19], "Al in a cycle": [0, 0, 0, 0, -0.08, -0.081, -0.19], "Ru from the precursor alone": [0, 0, 0, 0, 0, 0, 0], "still_changing_in_the_last_cycle": "400 to 450 °C", "at_375_°C_where_the_cycles_give_no_growth": {"left_on_each_nm2": {"F*": 14, "Cl*": 7.5}}}, "rev-vdW-DF2, if every adsorbate crowds every other": {"50 to 500 °C": "no growth of RuAl, with solid AlF3 favoured", "525 to 650 °C": "no growth of RuAl"}, "rev-vdW-DF2, if a metal atom can join or leave the film with one halogen, as at a kink": {"50 °C": "no growth of RuAl", "75 to 325 °C": "no growth of RuAl, with solid AlF3 favoured", "350 to 375 °C": "no growth of RuAl", "400 to 650 °C": "self-limited growth, off the film's composition"}}, "one_simulated_cycle": {"about": "Only the largest amounts are given.", "doses": [{"dose": "RuF5", "gases_given_off_less_taken_up": {"RuF5(g)": -5.8, "RuF4(g)": 5.6, "[RuF5]2(g)": -0.061, "Cl2(g)": 0.0071}, "left_after_its_purge": {"F*": 21, "Cl*": 8.6}, "change_in_solids": {"Ru(s)": 0.29}}, {"dose": "AlCl3", "gases_given_off_less_taken_up": {"AlCl3(g)": -4.4, "AlCl2F(g)": 4.4, "Cl2(g)": 2.1}, "left_after_its_purge": {"F*": 17, "Cl*": 8.7}, "change_in_solids": {}}, {"dose": "H2", "gases_given_off_less_taken_up": {"HF(g)": 2.7, "H2(g)": -1.4, "Cl2(g)": 0.033, "HCl(g)": 0.024}, "left_after_its_purge": {"F*": 14, "Cl*": 8.6}, "change_in_solids": {}}]}, "simulated_window_up_to_400_°C": {"rev-vdW-DF2": "none", "r²SCAN+rVV10": "none", "optB88-vdW": "none", "RPBE": "none", "agreement": "No functional has one.", "rev-vdW-DF2, if every adsorbate crowds every other": "none", "rev-vdW-DF2, if a metal atom can join or leave the film with one halogen, as at a kink": "none", "self-limited growth, without the window's other conditions": {"rev-vdW-DF2": "400 °C", "r²SCAN+rVV10": "none", "optB88-vdW": "none", "RPBE": "none"}}}